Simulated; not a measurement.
{"formula": "TbRhZn", "space_group": "Pnma", "property": "Bader charges", "method": {"name": "r²SCAN, with Bader's analysis of the density", "program": "our DFT code", "known_error": "In our tests on ten compounds of lanthanides with 4f in the core, our DFT code's charge on the lanthanide was 0.03 to 0.08 e higher than VASP's, and no other element's differed by more."}, "notes": ["A Bader charge is not an oxidation state: in a salt it's usually smaller, and in an alloy it also counts how the atoms share the space.", "Our own script averages the atoms' charges, and gives any maximum of the density on a bond between two like atoms of a non-metal or metalloid to those atoms.", "Electrons between the atoms, as in an electride, count as an atom's unless the density has a maximum there.", "The remaining notes are on the crystal's structure and ground state.", "Tb is calculated as trivalent, with its 4f electrons held in the core, so their moment and levels are left out. Its PAW file is pslibrary's, regenerated with an added f projector that was set by agreement with VASP."], "structure": {"cell": {"a": 6.931, "b": 4.003, "c": 8.06}, "sites": [["Tb", "4c", 0.0392, 0.25, 0.1851], ["Rh", "4c", 0.2561, 0.25, 0.8779], ["Zn", "4c", 0.1356, 0.25, 0.5636]], "relaxed_in": "r²SCAN", "starting_structure": "a calculated one from the Materials Project"}, "values": {"mean_charges_e": {"Tb": 1.5, "Rh": -1.42, "Zn": -0.08}, "mean_basin_volumes_Å3": {"Tb": 16.8, "Rh": 23.4, "Zn": 15.7}}, "ground_state": {"method": "r²SCAN", "program": "our DFT code", "energy_above_hull_meV_per_atom": 0, "magnetic_order_without_4f_moments": "none"}, "run_times": {"this_property": ["Our DFT code, r²SCAN single point with Bader charges (12 atoms, 360 k-points): 53 s on 4 vCPUs (AMD EPYC)."]}}